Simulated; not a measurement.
{"series": "Wet etching by water, with 3 further water molecules: Si–OSiH₃, with OH or H on the centre", "what_changes": "the number of H groups on the centre", "about": "These values are gathered from the members' own records, and the series may have further members that aren't given here. A pair of members is compared in the methods that have both. The methods disagree on it if two put it in opposite orders, each by more than any stated margin, and it's otherwise too close to tell if one is within that margin. Signs are counted likewise. A percentage is null where the mean size is within the margin. Agreement between methods doesn't show that they're right.", "quantities": [{"quantity": "the free-energy barrier at 25 °C, in kJ/mol, as the largest rise from the separate reactants, their complex or an intermediate", "methods_and_checks": ["Each cluster is a free molecule, whose name gives the bond that breaks after a dash, or as atoms 1 and 2 of its SMILES, and one step's rate isn't a film's etch rate. The functionals' values are def2-TZVPD single points by PySCF 2.15.1, in SMD water unless another continuum is named, on B3LYP-D4's structures, which a learned potential proposed, and with B3LYP-D4's vibrations. Any CCSD(T) is Psi4 1.11's DLPNO, with MP2's correction to the basis limit and ωB97M-V's solvation. The separate reactants are the cluster alone, and the etchant with its waters, each at 1 mol/L but for water, which is pure. Every method's barrier is along the path whose top is the lowest found by ωB97M-V, though it may start from a minimum beside that path, and every method's highest free energy is on that same path, which needn't be the lowest by the other methods. These calculations missed their check against measurements. ωB97M-V's barriers are 13 kJ/mol (17%) off on average for molecules in water, and order 49 of 53 clearly different pairs rightly, but its differences are about as far off as the measured ones are large. Against films' etch rates it's 27 kJ/mol (30%) off for Si, Ge and their compounds, and 44 (54%) too low for metals' oxides. It orders only 24 of 35 clear pairs of films rightly, and wrongly makes nitride faster than silica in dilute HF, and Ge slower than Si in H₂O₂."], "members": [{"member": "Si(OH)₃–OSiH₃", "note": "Associative.", "ωB97M-V": 85.5, "PBE0-D3(BJ)": 79.7, "r²SCAN-D4": 72.7, "LC-ωPBE-D3(BJ)": 84.4, "CCSD(T)": 95.3, "ωB97M-V in C-PCM": 92.6}, {"member": "SiH(OH)₂–OSiH₃", "note": "Associative.", "ωB97M-V": 82.9, "PBE0-D3(BJ)": 75.4, "r²SCAN-D4": 68.8, "LC-ωPBE-D3(BJ)": 81.3, "CCSD(T)": 93.9, "ωB97M-V in C-PCM": 89.7}, {"member": "SiH₂(OH)–OSiH₃", "note": "Associative. Its record lists a doubt.", "ωB97M-V": 86.4, "PBE0-D3(BJ)": 77.4, "r²SCAN-D4": 70.2, "LC-ωPBE-D3(BJ)": 84.9, "CCSD(T)": 94.2, "ωB97M-V in C-PCM": 91.3}, {"member": "SiH₃–OSiH₃", "note": "Associative.", "ωB97M-V": 88.2, "PBE0-D3(BJ)": 79.4, "r²SCAN-D4": 73.2, "LC-ωPBE-D3(BJ)": 84.4, "CCSD(T)": 101.7, "ωB97M-V in C-PCM": 96.4}], "agreement": {"margin": 4.0, "all methods": {"on_each_member's_sign": {"agree": 4, "disagree": 0}, "on_each_pair's_order": {"agree": 0, "disagree": 0, "too_close_to_tell": 6}}, "PBE0-D3(BJ) against ωB97M-V": {"on_each_member's_sign": {"agree": 4, "disagree": 0}, "on_each_pair's_order": {"agree": 0, "disagree": 0, "too_close_to_tell": 6}, "mean_difference": -7.77, "mean_absolute_difference_as_percent_of_the_mean_size": 9.1, "mean_absolute_difference_in_changes_between_members_as_percent_of_their_mean_size": null}, "r²SCAN-D4 against ωB97M-V": {"on_each_member's_sign": {"agree": 4, "disagree": 0}, "on_each_pair's_order": {"agree": 1, "disagree": 0, "too_close_to_tell": 5}, "mean_difference": -14.5, "mean_absolute_difference_as_percent_of_the_mean_size": 16.9, "mean_absolute_difference_in_changes_between_members_as_percent_of_their_mean_size": null}, "LC-ωPBE-D3(BJ) against ωB97M-V": {"on_each_member's_sign": {"agree": 4, "disagree": 0}, "on_each_pair's_order": {"agree": 0, "disagree": 0, "too_close_to_tell": 6}, "mean_difference": -2.0, "mean_absolute_difference_as_percent_of_the_mean_size": 2.3, "mean_absolute_difference_in_changes_between_members_as_percent_of_their_mean_size": null}, "CCSD(T) against ωB97M-V": {"on_each_member's_sign": {"agree": 4, "disagree": 0}, "on_each_pair's_order": {"agree": 1, "disagree": 0, "too_close_to_tell": 5}, "mean_difference": 10.5, "mean_absolute_difference_as_percent_of_the_mean_size": 12.3, "mean_absolute_difference_in_changes_between_members_as_percent_of_their_mean_size": null}, "ωB97M-V in C-PCM against ωB97M-V": {"on_each_member's_sign": {"agree": 4, "disagree": 0}, "on_each_pair's_order": {"agree": 1, "disagree": 0, "too_close_to_tell": 5}, "mean_difference": 6.75, "mean_absolute_difference_as_percent_of_the_mean_size": 7.9, "mean_absolute_difference_in_changes_between_members_as_percent_of_their_mean_size": null}}}, {"quantity": "the path's highest free energy above the separate reactants at 25 °C, in kJ/mol", "methods_and_checks": ["Each cluster is a free molecule, whose name gives the bond that breaks after a dash, or as atoms 1 and 2 of its SMILES, and one step's rate isn't a film's etch rate. The functionals' values are def2-TZVPD single points by PySCF 2.15.1, in SMD water unless another continuum is named, on B3LYP-D4's structures, which a learned potential proposed, and with B3LYP-D4's vibrations. Any CCSD(T) is Psi4 1.11's DLPNO, with MP2's correction to the basis limit and ωB97M-V's solvation. The separate reactants are the cluster alone, and the etchant with its waters, each at 1 mol/L but for water, which is pure. Every method's barrier is along the path whose top is the lowest found by ωB97M-V, though it may start from a minimum beside that path, and every method's highest free energy is on that same path, which needn't be the lowest by the other methods. These calculations missed their check against measurements. ωB97M-V's barriers are 13 kJ/mol (17%) off on average for molecules in water, and order 49 of 53 clearly different pairs rightly, but its differences are about as far off as the measured ones are large. Against films' etch rates it's 27 kJ/mol (30%) off for Si, Ge and their compounds, and 44 (54%) too low for metals' oxides. It orders only 24 of 35 clear pairs of films rightly, and wrongly makes nitride faster than silica in dilute HF, and Ge slower than Si in H₂O₂."], "members": [{"member": "Si(OH)₃–OSiH₃", "ωB97M-V": 85.5, "PBE0-D3(BJ)": 79.7, "r²SCAN-D4": 72.7, "LC-ωPBE-D3(BJ)": 84.4, "CCSD(T)": 95.3, "ωB97M-V in C-PCM": 92.6}, {"member": "SiH(OH)₂–OSiH₃", "ωB97M-V": 82.9, "PBE0-D3(BJ)": 75.4, "r²SCAN-D4": 68.8, "LC-ωPBE-D3(BJ)": 81.3, "CCSD(T)": 93.9, "ωB97M-V in C-PCM": 89.7}, {"member": "SiH₂(OH)–OSiH₃", "ωB97M-V": 86.4, "PBE0-D3(BJ)": 77.4, "r²SCAN-D4": 70.2, "LC-ωPBE-D3(BJ)": 84.9, "CCSD(T)": 94.2, "ωB97M-V in C-PCM": 91.3}, {"member": "SiH₃–OSiH₃", "ωB97M-V": 88.2, "PBE0-D3(BJ)": 79.4, "r²SCAN-D4": 73.2, "LC-ωPBE-D3(BJ)": 84.4, "CCSD(T)": 101.7, "ωB97M-V in C-PCM": 96.4}], "agreement": {"margin": 4.0, "all methods": {"on_each_member's_sign": {"agree": 4, "disagree": 0}, "on_each_pair's_order": {"agree": 0, "disagree": 0, "too_close_to_tell": 6}}, "PBE0-D3(BJ) against ωB97M-V": {"on_each_member's_sign": {"agree": 4, "disagree": 0}, "on_each_pair's_order": {"agree": 0, "disagree": 0, "too_close_to_tell": 6}, "mean_difference": -7.77, "mean_absolute_difference_as_percent_of_the_mean_size": 9.1, "mean_absolute_difference_in_changes_between_members_as_percent_of_their_mean_size": null}, "r²SCAN-D4 against ωB97M-V": {"on_each_member's_sign": {"agree": 4, "disagree": 0}, "on_each_pair's_order": {"agree": 1, "disagree": 0, "too_close_to_tell": 5}, "mean_difference": -14.5, "mean_absolute_difference_as_percent_of_the_mean_size": 16.9, "mean_absolute_difference_in_changes_between_members_as_percent_of_their_mean_size": null}, "LC-ωPBE-D3(BJ) against ωB97M-V": {"on_each_member's_sign": {"agree": 4, "disagree": 0}, "on_each_pair's_order": {"agree": 0, "disagree": 0, "too_close_to_tell": 6}, "mean_difference": -2.0, "mean_absolute_difference_as_percent_of_the_mean_size": 2.3, "mean_absolute_difference_in_changes_between_members_as_percent_of_their_mean_size": null}, "CCSD(T) against ωB97M-V": {"on_each_member's_sign": {"agree": 4, "disagree": 0}, "on_each_pair's_order": {"agree": 1, "disagree": 0, "too_close_to_tell": 5}, "mean_difference": 10.5, "mean_absolute_difference_as_percent_of_the_mean_size": 12.3, "mean_absolute_difference_in_changes_between_members_as_percent_of_their_mean_size": null}, "ωB97M-V in C-PCM against ωB97M-V": {"on_each_member's_sign": {"agree": 4, "disagree": 0}, "on_each_pair's_order": {"agree": 1, "disagree": 0, "too_close_to_tell": 5}, "mean_difference": 6.75, "mean_absolute_difference_as_percent_of_the_mean_size": 7.9, "mean_absolute_difference_in_changes_between_members_as_percent_of_their_mean_size": null}}}, {"quantity": "the free energy of the whole reaction with the neutral reagent, between separate molecules with no explicit water at 25 °C, in kJ/mol", "methods_and_checks": ["Each cluster is a free molecule, whose name gives the bond that breaks after a dash, or as atoms 1 and 2 of its SMILES, and one step's rate isn't a film's etch rate. The functionals' values are def2-TZVPD single points by PySCF 2.15.1, in SMD water unless another continuum is named, on B3LYP-D4's structures, which a learned potential proposed, and with B3LYP-D4's vibrations. Any CCSD(T) is Psi4 1.11's DLPNO, with MP2's correction to the basis limit and ωB97M-V's solvation. The separate reactants are the cluster alone, and the etchant with its waters, each at 1 mol/L but for water, which is pure.", "Against eight measured equilibria, ωB97M-V's net reactions are 28 kJ/mol (109%) too favourable for the four in which HF replaces a borate's OH, and 6 (47%) off on average for the rest."], "members": [{"member": "Si(OH)₃–OSiH₃", "ωB97M-V": 4.7, "PBE0-D3(BJ)": 5.0, "r²SCAN-D4": 3.9, "LC-ωPBE-D3(BJ)": 6.6, "CCSD(T)": 7.1, "ωB97M-V in C-PCM": 5.4}, {"member": "SiH(OH)₂–OSiH₃", "ωB97M-V": 4.3, "PBE0-D3(BJ)": 4.6, "r²SCAN-D4": 3.9, "LC-ωPBE-D3(BJ)": 5.9, "CCSD(T)": 6.7, "ωB97M-V in C-PCM": 4.9}, {"member": "SiH₂(OH)–OSiH₃", "ωB97M-V": 5.0, "PBE0-D3(BJ)": 5.5, "r²SCAN-D4": 4.5, "LC-ωPBE-D3(BJ)": 6.6, "CCSD(T)": 7.5, "ωB97M-V in C-PCM": 5.8}, {"member": "SiH₃–OSiH₃", "ωB97M-V": 6.2, "PBE0-D3(BJ)": 6.6, "r²SCAN-D4": 5.5, "LC-ωPBE-D3(BJ)": 7.9, "CCSD(T)": 8.7, "ωB97M-V in C-PCM": 7.0}], "agreement": {"margin": 4.0, "all methods": {"on_each_member's_sign": {"agree": 2, "disagree": 0, "too_close_to_tell": 2}, "on_each_pair's_order": {"agree": 0, "disagree": 0, "too_close_to_tell": 6}}, "PBE0-D3(BJ) against ωB97M-V": {"on_each_member's_sign": {"agree": 4, "disagree": 0}, "on_each_pair's_order": {"agree": 0, "disagree": 0, "too_close_to_tell": 6}, "mean_difference": 0.375, "mean_absolute_difference_as_percent_of_the_mean_size": 7.4, "mean_absolute_difference_in_changes_between_members_as_percent_of_their_mean_size": null}, "r²SCAN-D4 against ωB97M-V": {"on_each_member's_sign": {"agree": 2, "disagree": 0, "too_close_to_tell": 2}, "on_each_pair's_order": {"agree": 0, "disagree": 0, "too_close_to_tell": 6}, "mean_difference": -0.6, "mean_absolute_difference_as_percent_of_the_mean_size": 11.9, "mean_absolute_difference_in_changes_between_members_as_percent_of_their_mean_size": null}, "LC-ωPBE-D3(BJ) against ωB97M-V": {"on_each_member's_sign": {"agree": 4, "disagree": 0}, "on_each_pair's_order": {"agree": 0, "disagree": 0, "too_close_to_tell": 6}, "mean_difference": 1.7, "mean_absolute_difference_as_percent_of_the_mean_size": 33.7, "mean_absolute_difference_in_changes_between_members_as_percent_of_their_mean_size": null}, "CCSD(T) against ωB97M-V": {"on_each_member's_sign": {"agree": 4, "disagree": 0}, "on_each_pair's_order": {"agree": 0, "disagree": 0, "too_close_to_tell": 6}, "mean_difference": 2.45, "mean_absolute_difference_as_percent_of_the_mean_size": 48.5, "mean_absolute_difference_in_changes_between_members_as_percent_of_their_mean_size": null}, "ωB97M-V in C-PCM against ωB97M-V": {"on_each_member's_sign": {"agree": 4, "disagree": 0}, "on_each_pair's_order": {"agree": 0, "disagree": 0, "too_close_to_tell": 6}, "mean_difference": 0.725, "mean_absolute_difference_as_percent_of_the_mean_size": 14.4, "mean_absolute_difference_in_changes_between_members_as_percent_of_their_mean_size": null}}}]}